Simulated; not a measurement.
{"material": "K₀.₅Na₀.₅TaO₃/La₀.₅Y₀.₅ScO₃ on SrTiO₃(001)", "family": "junctions of perovskite oxides", "design": {"substrate": "SrTiO3", "face": "001", "first": "K0.5Na0.5TaO3", "second": "La0.5Y0.5ScO3"}, "junction": "K₀.₅Na₀.₅TaO₃/La₀.₅Y₀.₅ScO₃ on SrTiO₃(001)", "structure": "perovskite", "substrate": "SrTiO₃", "face": "(001)", "method": {"program": "dft", "version": "0.2.0 for most permittivities and relaxations of superlattices", "settings": "PAW at 520 eV. Each layer is relaxed in r²SCAN as a strained bulk crystal. Its band edges are those of a dielectric-dependent hybrid, which is PBE0 with its share of exact exchange set once to the inverse of the layer's electronic permittivity in r²SCAN. r²SCAN adds the shifts from a finer k-mesh and from spin–orbit coupling. The potentials at the atoms of an r²SCAN superlattice line up the two layers, whose middles are held while the interfaces relax, and the barriers are the mean of its two interfaces'."}, "check_against_measurements": {"summary": "The barrier for holes was compared with five measured junctions (Schafranek et al., 2011; Treske et al., 2015; Baniecki et al., 2017; Kim et al., 2019; Hoffmann et al., 2026), which are too few for a verdict. Two of the five are photoemission values that their authors think 0.3 and 0.4 eV too small, and two more junctions were left out since laboratories disagree. Its mean error was 0.58 eV in a value, more than the measured values' mean size of 0.34 eV, and 0.43 eV in a change between two junctions, which beats predicting no change (0.73 eV) only through one of the five. Two barriers calculated as 1.1 eV were measured as 0.16 and 0.30 eV, and one calculated as −0.54 eV as 0.15 eV. HSE06, which hadn't been chosen beforehand, did better on the same five, with 0.37 eV in a value and 0.16 eV in a change. The barrier for electrons did worse than predicting no change, with a mean error of 1.2 eV on six junctions, whose values were derived from valence offsets and gaps, or from tunnelling fits that their authors call underestimates (Kim et al., 2017 and 2019; Cho et al., 2021). Alloys and the gaps are unchecked.", "properties": {"barrier for holes": {"bar": "missed, with too few cases, an error in a change of 0.43 eV, against a bar of 0.35 and 0.73 for predicting no change, and an error in a value of 0.58 eV, against a bar of 0.17", "least_change_taken_as_resolved": "0.75 eV"}}, "failed": {"barrier for electrons": "an error in a change of 0.83 eV, against a bar of 0.13 and 0.27 for predicting no change"}}, "warnings": "An alloy is one small ordered cell, the interfaces are undoped, and the atoms don't vibrate. Whether a layer could be grown, or would relax its strain, separate or take another structure, is untested. Each bulk layer keeps a centre of inversion, so a ferroelectric is calculated unpolarised. The superlattice's free planes can polarise. In five junctions with a titanate, barring their moves in the plane changed the r²SCAN line-up by up to 0.05 eV. Relaxed in the DFT code's r²SCAN, eleven alloys' lattice constants lay from 0.1% below to 0.8% above the interpolated ones, so an alloy's strains can be out by that much. Two B cations in equal amounts are in rock-salt order, whose gap may be far from a random alloy's. The layers share an AO plane at one interface and a BO₂ plane at the other, and the barriers are the mean of the two. Those planes leave no charge even where the cations' valences differ, so any electron gas is left out.", "definitions": "The barrier for electrons is the second layer's conduction edge less the first's, and that for holes is the first's valence edge less the second's. Of the four methods, the last is the result, and the only one that the check against measurements speaks of. The substrate only sets the lattice in the plane. Strain is positive under tension, against a lattice that in an alloy is interpolated linearly between calculated ones.", "barriers_from_the_first_layer_into_the_second_eV": {"r²SCAN": {"electrons": 2.109, "holes": -0.308}, "HSE06": {"electrons": 2.422, "holes": -0.278}, "dielectric-dependent hybrid": {"electrons": 2.426, "holes": -0.206}, "that hybrid with spin–orbit coupling": {"electrons": 2.576, "holes": -0.219}}, "calculated_alignment": "staggered (type II)", "layers": [{"material": "K₀.₅Na₀.₅TaO₃", "is_an_ordered_model_of_an_alloy": true, "strains_along_the_cell_vectors_in_the_plane_percent": [-0.77, -0.77], "principal_strains_in_the_plane_percent": [-0.77, -0.77], "strain_along_the_growth_percent": 1.34, "mean_bonds_A": {"Ta–O": 1.974}, "mean_B_O_B_angles_degrees": {"in the plane": 168.3, "across the plane": 180.0}, "electronic_permittivity_r2scan": 4.78, "share_of_exact_exchange": 0.209, "orbitals_of_the_edges_r2scan": {"valence": {"O 2p": 0.999}, "conduction": {"O 2p": 0.012, "Ta 5d": 0.988}}, "gap_eV": {"r²SCAN": 2.805, "HSE06": 3.76, "dielectric-dependent hybrid": 4.149, "that hybrid with spin–orbit coupling": 4.009}, "structure_before_relaxing_A": {"symbols": ["O", "O", "O", "O", "O", "O", "O", "O", "O", "O", "O", "O", "Ta", "Ta", "Ta", "Ta", "K", "Na", "K", "Na"], "cell": [[5.524, 0.0, 0.0], [0.0, 5.524, 0.0], [0.0, 0.0, 7.909714]], "positions": [[1.2429, 1.5191, -0.197741], [4.0049, 1.2429, 0.197741], [1.5191, 4.2811, -0.197741], [4.2811, 4.0049, 0.197741], [0.276203, 0.0, 1.977429], [2.485797, 2.762, 1.977429], [1.5191, 1.2429, 4.152598], [4.2811, 1.5191, 3.757116], [1.2429, 4.0049, 4.152598], [4.0049, 4.2811, 3.757116], [-0.276203, 0.0, 5.932286], [3.038203, 2.762, 5.932286], [0.0, 0.0, 0.0], [2.762, 2.762, 0.0], [0.0, 0.0, 3.954857], [2.762, 2.762, 3.954857], [2.762, 0.0, 1.977429], [0.0, 2.762, 1.977429], [2.762, 0.0, 5.932286], [0.0, 2.762, 5.932286]]}, "structure_after_relaxing_A": {"symbols": ["O", "O", "O", "O", "O", "O", "O", "O", "O", "O", "O", "O", "Ta", "Ta", "Ta", "Ta", "K", "Na", "K", "Na"], "cell": [[5.524, 0.0, 0.0], [0.0, 5.524, 0.0], [0.0, -4e-05, 7.978553]], "positions": [[1.226007, 1.535953, 7.9787], [4.015701, 1.253702, -0.0001], [1.508299, 4.270257, 7.978653], [4.297993, 3.988006, -0.000147], [-0.000165, -1e-05, 1.994638], [2.762197, 2.76199, 1.994638], [1.508299, 1.253682, 3.989176], [4.297993, 1.535973, 3.989424], [1.226007, 3.987986, 3.989129], [4.015701, 4.270278, 3.989376], [5.524165, -3e-05, 5.983914], [2.761803, 2.76197, 5.983914], [0.0, 0.0, -0.0], [2.762, 2.762, -0.0], [0.0, -2e-05, 3.989276], [2.762, 2.76198, 3.989276], [2.761964, -1e-05, 1.994638], [-5e-05, 2.76199, 1.994638], [2.762036, -3e-05, 5.983914], [5e-05, 2.76197, 5.983914]]}}, {"material": "La₀.₅Y₀.₅ScO₃", "is_an_ordered_model_of_an_alloy": true, "strains_along_the_cell_vectors_in_the_plane_percent": [-2.28, -2.28], "principal_strains_in_the_plane_percent": [-2.28, -2.28], "strain_along_the_growth_percent": 2.45, "mean_bonds_A": {"Sc–O": 2.086}, "mean_B_O_B_angles_degrees": {"in the plane": 143.7, "across the plane": 145.1}, "electronic_permittivity_r2scan": 4.5, "share_of_exact_exchange": 0.222, "orbitals_of_the_edges_r2scan": {"valence": {"O 2p": 0.953, "La 5p": 0.012, "La 5d": 0.013, "Y 4d": 0.013}, "conduction": {"O 2p": 0.041, "Sc 3d": 0.682, "La 5d": 0.116, "La 4f": 0.143, "Y 4d": 0.017}}, "gap_eV": {"r²SCAN": 4.606, "HSE06": 5.904, "dielectric-dependent hybrid": 6.369, "that hybrid with spin–orbit coupling": 6.366}, "structure_before_relaxing_A": {"symbols": ["O", "O", "O", "O", "O", "O", "O", "O", "O", "O", "O", "O", "Sc", "Sc", "Sc", "Sc", "La", "Y", "La", "Y"], "cell": [[5.524, 0.0, 0.0], [0.0, 5.524, 0.0], [0.0, 0.0, 8.106505]], "positions": [[1.2429, 1.5191, -0.202651], [4.0049, 1.2429, 0.202651], [1.5191, 4.2811, -0.202651], [4.2811, 4.0049, 0.202651], [0.276216, 0.0, 2.026626], [2.485784, 2.762, 2.026626], [1.2429, 1.5191, 4.255904], [4.0049, 1.2429, 3.850601], [1.5191, 4.2811, 4.255904], [4.2811, 4.0049, 3.850601], [-0.276216, 0.0, 6.079879], [3.038216, 2.762, 6.079879], [0.0, 0.0, 0.0], [2.762, 2.762, 0.0], [0.0, 0.0, 4.053253], [2.762, 2.762, 4.053253], [2.762, 0.0, 2.026626], [0.0, 2.762, 2.026626], [2.762, 0.0, 6.079879], [0.0, 2.762, 6.079879]]}, "structure_after_relaxing_A": {"symbols": ["O", "O", "O", "O", "O", "O", "O", "O", "O", "O", "O", "O", "Sc", "Sc", "Sc", "Sc", "La", "Y", "La", "Y"], "cell": [[5.524, 0.0, 0.0], [0.0, 5.524, 0.0], [0.0, 0.0, 8.191244]], "positions": [[1.080465, 1.686307, 7.646331], [3.872689, 1.1142, 0.448988], [1.651311, 4.4098, 7.742255], [4.443535, 3.837693, 0.544913], [0.519172, 0.286099, 2.047811], [2.080439, 2.890393, 2.047811], [1.080465, 1.686307, 4.640535], [3.872689, 1.1142, 3.646633], [1.651311, 4.4098, 4.54461], [4.443535, 3.837693, 3.550709], [5.004828, -0.286099, 6.143433], [3.443561, 2.633607, 6.143433], [0.0, -0.0, -0.0], [2.762, 2.762, -0.0], [0.0, -0.0, 4.095622], [2.762, 2.762, 4.095622], [2.821153, -0.246519, 2.047811], [-0.108766, 2.486985, 2.047811], [2.702847, 0.246519, 6.143433], [0.108766, 3.037015, 6.143433]]}}], "superlattice": {"thicknesses_A": {"K₀.₅Na₀.₅TaO₃": 21.9, "La₀.₅Y₀.₅ScO₃": 26.6}, "atoms_held": [1, 3, 6, 8, 11, 14, 17, 20, 23, 26, 29, 31, 34, 36, 39, 42, 45, 48, 51, 53, 56, 59, 63, 66, 70, 73, 76, 79, 82, 85, 89, 92, 95, 98, 102, 105, 108, 111, 115, 118], "structure_before_relaxing_A": {"symbols": ["O", "O", "O", "O", "O", "O", "O", "O", "O", "O", "O", "O", "O", "O", "O", "O", "O", "O", "O", "O", "O", "O", "O", "O", "O", "O", "O", "O", "O", "O", "O", "O", "O", "Ta", "Ta", "Ta", "Ta", "Ta", "Ta", "Ta", "Ta", "Ta", "Ta", "Ta", "K", "K", "K", "Na", "Na", "Na", "K", "K", "Na", "Na", "Na", "O", "O", "O", "O", "O", "O", "O", "O", "O", "O", "O", "O", "O", "O", "O", "O", "O", "O", "O", "O", "O", "O", "O", "O", "O", "O", "O", "O", "O", "O", "O", "O", "O", "O", "O", "O", "O", "O", "O", "Sc", "Sc", "Sc", "Sc", "Sc", "Sc", "Sc", "Sc", "Sc", "Sc", "Sc", "Sc", "Sc", "La", "La", "La", "Y", "Y", "Y", "La", "La", "La", "La", "Y", "Y", "Y"], "cell": [[5.524, 0.0, 0.0], [0.0, 5.524, 0.0], [0.0, -0.00011, 48.562564]], "positions": [[1.226007, 1.535993, 0.000147], [1.226007, 1.535953, 7.9787], [1.226007, 1.535913, 15.957253], [4.015701, 1.253662, 7.978453], [4.015701, 1.253622, 15.957006], [1.508299, 4.270297, 0.0001], [1.508299, 4.270257, 7.978653], [1.508299, 4.270217, 15.957206], [4.297993, 3.987966, 7.978406], [4.297993, 3.987926, 15.956959], [5.523835, 5.52399, 1.994638], [5.523835, 5.52395, 9.973191], [5.523835, 5.52391, 17.951744], [2.762197, 2.76199, 1.994638], [2.762197, 2.76195, 9.973191], [2.762197, 2.76191, 17.951744], [1.508299, 1.253682, 3.989176], [1.508299, 1.253642, 11.967729], [1.508299, 1.253602, 19.946282], [4.297993, 1.535973, 3.989424], [4.297993, 1.535933, 11.967977], [4.297993, 1.535893, 19.94653], [1.226007, 3.987986, 3.989129], [1.226007, 3.987946, 11.967682], [1.226007, 3.987906, 19.946235], [4.015701, 4.270278, 3.989376], [4.015701, 4.270238, 11.967929], [4.015701, 4.270198, 19.946482], [0.000165, 5.52397, 5.983914], [0.000165, 5.52393, 13.962467], [2.761803, 2.76197, 5.983914], [2.761803, 2.76193, 13.962467], [2.761803, 2.76189, 21.94102], [0.0, 0.0, 0.0], [0.0, 5.52396, 7.978553], [0.0, 5.52392, 15.957106], [2.762, 2.76196, 7.978553], [2.762, 2.76192, 15.957106], [0.0, 5.52398, 3.989276], [0.0, 5.52394, 11.967829], [0.0, 5.5239, 19.946382], [2.762, 2.76198, 3.989276], [2.762, 2.76194, 11.967829], [2.762, 2.7619, 19.946382], [2.761964, 5.52399, 1.994638], [2.761964, 5.52395, 9.973191], [2.761964, 5.52391, 17.951744], [5.52395, 2.76199, 1.994638], [5.52395, 2.76195, 9.973191], [5.52395, 2.76191, 17.951744], [2.762036, 5.52397, 5.983914], [2.762036, 5.52393, 13.962467], [5e-05, 2.76197, 5.983914], [5e-05, 2.76193, 13.962467], [5e-05, 2.76189, 21.94102], [1.080465, 1.686197, 23.443919], [1.080465, 1.686197, 31.635163], [1.080465, 1.686197, 39.826407], [3.872689, 1.11409, 24.43782], [3.872689, 1.11409, 32.629064], [3.872689, 1.11409, 40.820308], [3.872689, 1.1142, 0.448988], [1.651311, 4.40969, 23.539843], [1.651311, 4.40969, 31.731087], [1.651311, 4.40969, 39.922331], [4.443535, 3.837583, 24.533745], [4.443535, 3.837583, 32.724989], [4.443535, 3.837583, 40.916233], [4.443535, 3.837693, 0.544913], [0.519172, 0.285989, 26.036643], [0.519172, 0.285989, 34.227887], [0.519172, 0.285989, 42.419131], [2.080439, 2.890283, 26.036643], [2.080439, 2.890283, 34.227887], [2.080439, 2.890283, 42.419131], [1.080465, 1.686197, 28.629367], [1.080465, 1.686197, 36.820611], [1.080465, 1.686197, 45.011855], [3.872689, 1.11409, 27.635465], [3.872689, 1.11409, 35.826709], [3.872689, 1.11409, 44.017953], [1.651311, 4.40969, 28.533442], [1.651311, 4.40969, 36.724686], [1.651311, 4.40969, 44.91593], [4.443535, 3.837583, 27.539541], [4.443535, 3.837583, 35.730785], [4.443535, 3.837583, 43.922029], [5.004828, 5.237791, 21.941021], [5.004828, 5.237791, 30.132265], [5.004828, 5.237791, 38.323509], [5.004828, 5.237791, 46.514753], [3.443561, 2.633497, 30.132265], [3.443561, 2.633497, 38.323509], [3.443561, 2.633497, 46.514753], [0.0, 5.52389, 23.988832], [0.0, 5.52389, 32.180076], [0.0, 5.52389, 40.37132], [2.762, 2.76189, 23.988832], [2.762, 2.76189, 32.180076], [2.762, 2.76189, 40.37132], [2.762, 2.762, 0.0], [0.0, 5.52389, 28.084454], [0.0, 5.52389, 36.275698], [0.0, 5.52389, 44.466942], [2.762, 2.76189, 28.084454], [2.762, 2.76189, 36.275698], [2.762, 2.76189, 44.466942], [2.821153, 5.277371, 26.036643], [2.821153, 5.277371, 34.227887], [2.821153, 5.277371, 42.419131], [5.415234, 2.486875, 26.036643], [5.415234, 2.486875, 34.227887], [5.415234, 2.486875, 42.419131], [2.702847, 0.246409, 21.941021], [2.702847, 0.246409, 30.132265], [2.702847, 0.246409, 38.323509], [2.702847, 0.246409, 46.514753], [0.108766, 3.036905, 30.132265], [0.108766, 3.036905, 38.323509], [0.108766, 3.036905, 46.514753]]}, "structure_after_relaxing_A": {"symbols": ["O", "O", "O", "O", "O", "O", "O", "O", "O", "O", "O", "O", "O", "O", "O", "O", "O", "O", "O", "O", "O", "O", "O", "O", "O", "O", "O", "O", "O", "O", "O", "O", "O", "Ta", "Ta", "Ta", "Ta", "Ta", "Ta", "Ta", "Ta", "Ta", "Ta", "Ta", "K", "K", "K", "Na", "Na", "Na", "K", "K", "Na", "Na", "Na", "O", "O", "O", "O", "O", "O", "O", "O", "O", "O", "O", "O", "O", "O", "O", "O", "O", "O", "O", "O", "O", "O", "O", "O", "O", "O", "O", "O", "O", "O", "O", "O", "O", "O", "O", "O", "O", "O", "O", "Sc", "Sc", "Sc", "Sc", "Sc", "Sc", "Sc", "Sc", "Sc", "Sc", "Sc", "Sc", "Sc", "La", "La", "La", "Y", "Y", "Y", "La", "La", "La", "La", "Y", "Y", "Y"], "cell": [[5.524, 0.0, 0.0], [0.0, 5.524, 0.0], [0.0, -0.00011, 48.562564]], "positions": [[1.130076, 1.518889, -0.508239], [1.226007, 1.535953, 7.9787], [1.229913, 1.525763, 15.932936], [4.015701, 1.253662, 7.978453], [4.036808, 1.287122, 15.994785], [1.581794, 4.339242, -0.471514], [1.508299, 4.270257, 7.978653], [1.48956, 4.263967, 15.901638], [4.297993, 3.987966, 7.978406], [4.267601, 4.013916, 15.986472], [5.687771, 5.599315, 1.960048], [5.523835, 5.52395, 9.973191], [5.612778, 5.453482, 17.947165], [2.558597, 2.741793, 2.045464], [2.762197, 2.76195, 9.973191], [2.615393, 2.78391, 17.946681], [1.492498, 1.255665, 4.076609], [1.508299, 1.253642, 11.967729], [1.590152, 1.209911, 20.125627], [4.277603, 1.499576, 3.928114], [4.297993, 1.535933, 11.967977], [4.376403, 1.62352, 19.73249], [1.23874, 4.011526, 4.061854], [1.226007, 3.987946, 11.967682], [1.228752, 4.008941, 20.132743], [4.060137, 4.237053, 3.914939], [4.015701, 4.270238, 11.967929], [3.9086, 4.409997, 19.845785], [-0.038735, 5.530724, 5.985779], [0.000165, 5.52393, 13.962467], [2.803506, 2.766702, 5.998394], [2.761803, 2.76193, 13.962467], [3.124538, 2.733597, 21.857666], [-0.026094, -0.030737, 0.036839], [0.0, 5.52396, 7.978553], [0.001838, 5.528835, 15.950103], [2.762, 2.76196, 7.978553], [2.74911, 2.773374, 15.95578], [0.017302, 5.522771, 4.027285], [0.0, 5.52394, 11.967829], [-0.026296, 5.576484, 19.943864], [2.757405, 2.752638, 3.952444], [2.762, 2.76194, 11.967829], [2.79015, 2.831631, 19.956804], [2.776814, 5.489048, 2.019711], [2.761964, 5.52395, 9.973191], [2.748265, 5.569097, 17.90462], [5.564385, 2.746305, 2.120452], [5.52395, 2.76195, 9.973191], [5.554145, 2.812483, 17.865803], [2.770381, 5.511366, 5.986355], [2.762036, 5.52393, 13.962467], [-0.008599, 2.756328, 6.005326], [5e-05, 2.76193, 13.962467], [-0.009, 2.885179, 22.108796], [1.18093, 1.589514, 23.549365], [1.080465, 1.686197, 31.635163], [1.080127, 1.685537, 39.821861], [3.891563, 1.082945, 24.315408], [3.872689, 1.11409, 32.629064], [3.876924, 1.119325, 40.823302], [3.909073, 0.993241, -0.005803], [1.78319, 4.488148, 23.721356], [1.651311, 4.40969, 31.731087], [1.650889, 4.411167, 39.925799], [4.45204, 3.828518, 24.542435], [4.443535, 3.837583, 32.724989], [4.440451, 3.84146, 40.912349], [4.596232, 3.771772, 0.159125], [0.504902, 0.276546, 26.057441], [0.519172, 0.285989, 34.227887], [0.511358, 0.291186, 42.41198], [2.102261, 2.871818, 26.060801], [2.080439, 2.890283, 34.227887], [2.076862, 2.872713, 42.401452], [1.094335, 1.682552, 28.64082], [1.080465, 1.686197, 36.820611], [1.057723, 1.688816, 45.03149], [3.883757, 1.118576, 27.634122], [3.872689, 1.11409, 35.826709], [3.852437, 1.085848, 44.049064], [1.657684, 4.407462, 28.539116], [1.651311, 4.40969, 36.724686], [1.685176, 4.440714, 44.814644], [4.45618, 3.835414, 27.544307], [4.443535, 3.837583, 35.730785], [4.445328, 3.824647, 43.921803], [5.208592, 5.473971, 21.865079], [5.006099, 5.238027, 30.137929], [5.004828, 5.237791, 38.323509], [5.103656, 5.237568, 46.517582], [3.451115, 2.632526, 30.139841], [3.443561, 2.633497, 38.323509], [3.373336, 2.678562, 46.465973], [0.057786, 5.493499, 24.029692], [0.0, 5.52389, 32.180076], [-0.002544, 5.526519, 40.36233], [2.719615, 2.736269, 24.037524], [2.762, 2.76189, 32.180076], [2.761385, 2.759766, 40.363091], [2.830568, 2.767679, 0.007321], [0.006052, 5.525611, 28.092898], [0.0, 5.52389, 36.275698], [0.014072, 5.511997, 44.434503], [2.777825, 2.76365, 28.096343], [2.762, 2.76189, 36.275698], [2.73641, 2.751915, 44.446618], [2.841911, 5.281577, 26.021968], [2.821153, 5.277371, 34.227887], [2.818209, 5.26821, 42.41519], [5.435026, 2.490353, 26.032219], [5.415234, 2.486875, 34.227887], [5.410322, 2.4897, 42.40553], [2.744738, 0.16102, 22.101854], [2.704649, 0.246988, 30.13341], [2.702847, 0.246409, 38.323509], [2.72372, 0.216265, 46.455726], [0.115493, 3.038235, 30.130254], [0.108766, 3.036905, 38.323509], [0.048232, 2.989212, 46.571611]]}}, "run_times": ["r²SCAN relaxation of a strained layer in the DFT code, 4 runs (20 atoms): 28 to 56 s each on 16 vCPUs (AMD EPYC, Intel Xeon).", "r²SCAN bands and permittivity of a strained layer in the DFT code, 2 runs (20 atoms): 89 to 143 s each on 16 vCPUs (AMD EPYC, Intel Xeon).", "r²SCAN, HSE06, dielectric-dependent hybrid and spin–orbit levels of a strained layer in the DFT code, 2 runs (20 atoms): 134 to 190 s each on 16 vCPUs (AMD EPYC, Intel Xeon).", "r²SCAN relaxation of the superlattice (120 atoms): 307 s on 16 vCPUs (Intel Xeon)."]}